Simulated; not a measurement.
{"material": "Ce(111) on NbB(010) (CrB structure)", "family": "metal films on borides", "design": {"metal": "Ce(111)", "substrate": "NbB(010)"}, "method": "The DFT code. r²SCAN+rVV10 with PAW at 450 eV, with spin where the film is Fe, Co, Ni or Cr. A film of four planes (six for Ga, Sb and Bi) is strained to share a cell with the ceramic's slab, usually of up to 140 atoms. PET-MAD picks the best of 16 placings, and DFT relaxes the ceramic's upper half and the film's two nearest planes, with the rest of the film rigid. Each material's crystal and surface energy were calculated once beforehand, and aren't among a design's timed runs.", "check_against_measurements": {"summary": "The work of adhesion was compared with published wetting, mostly read at second hand (Samsonov 1973, Passerone 2006 and 2007, and others). Nearly all is of liquid drops, whose works were divided by 0.78, the median ratio of the liquids' measured tensions to the calculated surface energies. On 18 pairs, changes were 1.21 J/m² off, against 1.36 for predicting none. All 18 were calculated to wet fully, though 13 were measured at over 90°, perhaps on oxidised faces. Each value is then twice the metal's surface energy, whatever the substrate. With one disputed pair, Cu on TiB₂, the method is no better than predicting no change. The height is unchecked. Those pairs are all on TiB₂, ZrB₂ and HfB₂, so the other borides are unchecked, as are films of Sb, Bi and compounds.", "properties": {"work of adhesion": {"bar": "missed, with an error in a change of 1.21 J/m² where at most 0.45 was allowed, and 55% of signs right where 80% were needed", "least_change_taken_as_resolved": "1.3 J/m²"}}}, "no_result": "A structure did not settle.", "run_times": ["search of a film's placings with PET-MAD (136 atoms): 212 s on 16 vCPUs (AMD EPYC).", "r²SCAN+rVV10 relaxation of a slab, 11 runs (48 to 136 atoms): 5,062 to 8,555 s each on 16 vCPUs (AMD EPYC, Intel Xeon).", "r²SCAN+rVV10 relaxation of a slab (88 atoms): 83 s on 16 vCPUs (Intel Xeon)."]}